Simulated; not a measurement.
{"material": "amorphous Lu₀.₇Zr₀.₃O₁.₆₅ on monolayer MoSe₂", "family": "amorphous insulators on monolayer channels", "design": {"channel": "MoSe2", "host": "Lu", "guest": "Zr", "share": 0.3, "nitrogen": 0}, "what": "one periodic stack of amorphous Lu₀.₇Zr₀.₃O₁.₆₅ and monolayer MoSe₂, with two interfaces", "formula": "Lu30Mo12Zr13H8O75Se24", "method": "A stack is periodic, with one perfect trigonal prismatic sheet of 12 formula units between the two faces of a film of the insulator. The film was melted and quenched alone by the learned potential PET-MAD, with every mass set to 25 u, and four hydrogens on each face, which extra anions balance (two H₂O in an oxide). Restraints kept it within 21 Å, the anions apart, and each hydrogen on an anion near its face. That potential, with D3's dispersion, laid the sheet on the film and set the stack's height. Then r²SCAN+rVV10 relaxed its atoms for up to about eight steps at Γ, and r²SCAN at one other k-point lined up the sheet and the film's middle by the potentials at their atoms. The insulator's edges are medians over 6 cells of the glass alone, which PET-MAD quenched and r²SCAN relaxed. They are from PBE0 with 1/ε∞ of exact exchange, in one snapshot of PET-MAD's zero-point and 300 K vibrations. The sheet is cut from the 2H crystal, as r²SCAN+rVV10 relaxes that. Its edges are the free sheet's in HSE06, each moved as spin–orbit coupling moves r²SCAN's. The code is our DFT code, but for the crystal, the spin–orbit shifts and the glass's ε∞, which are VASP's.", "check_against_measurements": {"summary": "This method failed its check, against 20 barriers for holes by photoemission on MoS₂ and WS₂ of one or more layers. A change of insulator was 1.31 eV off (root mean square), where 0.5 was allowed and predicting no change gives 1.28. The values were 1.0 eV off, and the worst, one each of TiO₂ and ZnO, 2.5 eV. Three changes of channel on silica were 0.95 eV off, against 0.57. Six conduction edges by internal photoemission were from 0.4 eV too low to 1.4 eV too high. These figures are from before hydrogen was tethered to the anions in the melt. The channel's gap, which the barrier for electrons subtracts, is unchecked, as are the density, the permittivity and the bonds.", "properties": {}}, "caveats": ["The barriers rest on the dipoles of the film's faces, which the potential and the assumed amount of hydrogen set, and the standard errors leave that out. The potential feels no long-range field, and nothing keeps a film unpolarised. So a stack's barriers are for the film's middle, between faces whose own can differ by 2 eV. An insulator that is grown on a sheet may meet it quite differently, and its screening of the sheet's gap isn't included.", "A stack has a gap if r²SCAN gives it over 0.3 eV at its one k-point. The others are averaged in, and the mean is unsound if they are the majority.", "By our own rule, a cell is partly crystallised if its cations' strongest Bragg peak is over half a perfect crystal's. Glassy ones have 0.15 to 0.4 of it, and some lie between.", "The hybrid's gaps of these glasses can miss those of real films by about 2 eV either way. Silica's is 9.9 eV against a measured 8.9 (Afanas'ev and Stesmans, 2000).", "The quick quench leaves defects in some films, such as molecules of water, or silicon with under four anions."], "this_stack": {"electron_barrier_ev": 2.75, "hole_barrier_ev": 1.275, "r2scan_gap_at_one_k_point_ev": 1.873}, "mean_of_all_stacks": {"electron_barrier_ev": 2.535, "hole_barrier_ev": 1.491, "percent_with_a_gap": 100.0}, "partly_crystallised": false, "strongest_bragg_peak_of_the_cations": 0.339, "closest_pair_across_without_hydrogen": {"atoms": "Se–O", "angstrom": 2.86}, "hydrogens_on_no_anion": 0, "quench_ps": 14.7, "structure_from_learned_potential": {"lattice_angstrom": [[11.46, 0.0, 0.0], [-5.73, 9.924, 0.0], [0.0, 0.0, 23.501]], "sites_fractional": [["Mo", 0.1343, 0.6446, 0.0745], ["Se", 0.7969, 0.3101, 0.0053], ["Se", 0.798, 0.3089, 0.1468], ["Mo", 0.2995, 0.9769, 0.0751], ["Se", 0.9624, 0.6418, 0.0078], ["Se", 0.9667, 0.6438, 0.1458], ["Mo", 0.1313, 0.1439, 0.0755], ["Se", 0.7985, 0.8098, 0.0054], ["Se", 0.7978, 0.8096, 0.1467], ["Mo", 0.2965, 0.4735, 0.0739], ["Se", 0.9637, 0.1428, 0.0052], ["Se", 0.9652, 0.1445, 0.1459], ["Mo", 0.4671, 0.8104, 0.0754], ["Se", 0.131, 0.4763, 0.0038], ["Se", 0.1326, 0.4788, 0.1435], ["Mo", 0.4628, 0.3081, 0.0759], ["Se", 0.1313, 0.9771, 0.0057], ["Se", 0.133, 0.9776, 0.1461], ["Mo", 0.6329, 0.6422, 0.0756], ["Se", 0.2979, 0.3078, 0.0041], ["Se", 0.2964, 0.3094, 0.1458], ["Mo", 0.7976, 0.9763, 0.0761], ["Se", 0.4668, 0.6423, 0.0051], ["Se", 0.4623, 0.6379, 0.1437], ["Mo", 0.6317, 0.1429, 0.0759], ["Se", 0.3021, 0.8109, 0.0051], ["Se", 0.2997, 0.8102, 0.1454], ["Mo", 0.7955, 0.4738, 0.0768], ["Se", 0.4658, 0.1434, 0.0051], ["Se", 0.4636, 0.1418, 0.146], ["Mo", 0.9644, 0.8113, 0.0762], ["Se", 0.6304, 0.4744, 0.0061], ["Se", 0.6283, 0.4745, 0.1465], ["Mo", 0.9639, 0.31, 0.0752], ["Se", 0.6327, 0.9768, 0.0052], ["Se", 0.6313, 0.9764, 0.1463], ["O", 0.0499, 0.5628, 0.8625], ["Zr", 0.3987, 0.2427, 0.3416], ["O", 0.1266, 0.5208, 0.4779], ["O", 0.305, 0.1218, 0.487], ["O", 0.4528, 0.6732, 0.4372], ["Lu", 0.7043, 0.9329, 0.6577], ["Zr", 0.1217, 0.5753, 0.3005], ["Lu", 0.9617, 0.429, 0.415], ["O", 0.537, 0.3989, 0.5092], ["Zr", 0.5851, 0.6127, 0.7059], ["O", 0.0165, 0.8817, 0.3633], ["Lu", 0.6739, 0.4716, 0.8061], ["O", 0.5454, 0.2402, 0.2909], ["O", 0.5885, 0.3872, 0.3864], ["O", 0.8396, 0.5791, 0.6053], ["Lu", 0.1553, 0.9716, 0.8558], ["O", 0.9337, 0.0094, 0.4356], ["O", 0.5861, 0.0169, 0.8065], ["Lu", 0.8614, 0.796, 0.7823], ["O", 0.891, 0.2656, 0.4843], ["O", 0.1472, 0.8096, 0.9025], ["O", 0.8545, 0.5136, 0.4614], ["O", 0.6023, 0.1369, 0.4863], ["Lu", 0.001, 0.7019, 0.498], ["O", 0.9089, 0.1303, 0.585], ["O", 0.0863, 0.9555, 0.6493], ["O", 0.6245, 0.4623, 0.7057], ["O", 0.3265, 0.3266, 0.4126], ["Zr", 0.3561, 0.5193, 0.6091], ["O", 0.7654, 0.8594, 0.5832], ["O", 0.7454, 0.5516, 0.2822], ["O", 0.9218, 0.385, 0.7017], ["O", 0.3451, 0.0953, 0.7105], ["O", 0.5532, 0.7962, 0.7206], ["Zr", 0.3008, 0.7864, 0.5818], ["Lu", 0.1744, 0.8839, 0.7139], ["O", 0.5274, 0.7381, 0.2643], ["O", 0.2004, 0.5696, 0.632], ["O", 0.0669, 0.9602, 0.771], ["Lu", 0.2252, 0.164, 0.6665], ["Lu", 0.3384, 0.6939, 0.704], ["Lu", 0.9996, 0.1203, 0.7869], ["O", 0.4028, 0.2498, 0.6084], ["Lu", 0.254, 0.7373, 0.856], ["O", 0.1232, 0.229, 0.7186], ["O", 0.3808, 0.5285, 0.6967], ["O", 0.3897, 0.8053, 0.5027], ["O", 0.8112, 0.9443, 0.805], ["O", 0.9187, 0.4535, 0.31], ["Zr", 0.7152, 0.3698, 0.3258], ["O", 0.3359, 0.4621, 0.5234], ["O", 0.1154, 0.1786, 0.5061], ["O", 0.9475, 0.2912, 0.8087], ["O", 0.0487, 0.6674, 0.6997], ["O", 0.6321, 0.2741, 0.7954], ["O", 0.0151, 0.2801, 0.3836], ["O", 0.4013, 0.3999, 0.2966], ["Zr", 0.4646, 0.0886, 0.7793], ["O", 0.2278, 0.6362, 0.7769], ["Lu", 0.0029, 0.2655, 0.6591], ["Lu", 0.5136, 0.5235, 0.4369], ["O", 0.6162, 0.0103, 0.6001], ["O", 0.3739, 0.1359, 0.8505], ["O", 0.751, 0.2736, 0.3892], ["O", 0.661, 0.267, 0.5889], ["Zr", 0.2745, 0.6776, 0.4352], ["Lu", 0.4792, 0.0923, 0.6315], ["O", 0.2794, 0.9025, 0.7979], ["O", 0.1308, 0.4062, 0.2637], ["Lu", 0.6251, 0.4275, 0.6119], ["O", 0.3266, 0.0635, 0.3844], ["Zr", 0.9875, 0.5385, 0.6318], ["Zr", 0.9132, 0.0008, 0.5239], ["Lu", 0.1995, 0.8548, 0.3577], ["O", 0.1819, 0.8162, 0.4539], ["Lu", 0.8179, 0.1174, 0.4137], ["Lu", 0.3892, 0.9945, 0.471], ["O", 0.3831, 0.8528, 0.3844], ["O", 0.8828, 0.6062, 0.7945], ["O", 0.7075, 0.9293, 0.3691], ["O", 0.61, 0.6497, 0.3554], ["Lu", 0.8989, 0.792, 0.6176], ["Lu", 0.5094, 0.7772, 0.3528], ["O", 0.2771, 0.5753, 0.3503], ["O", 0.1886, 0.1574, 0.332], ["O", 0.0962, 0.6926, 0.5724], ["O", 0.7429, 0.5111, 0.8907], ["Lu", 0.0161, 0.5247, 0.7723], ["Zr", 0.7475, 0.1677, 0.5509], ["Zr", 0.9354, 0.6462, 0.8848], ["O", 0.6925, 0.7139, 0.4695], ["O", 0.3302, 0.8599, 0.6646], ["Lu", 0.6043, 0.8447, 0.8089], ["O", 0.9522, 0.3693, 0.5887], ["Lu", 0.2036, 0.3533, 0.3405], ["Zr", 0.3317, 0.2751, 0.5316], ["Lu", 0.6615, 0.3386, 0.4641], ["O", 0.7354, 0.9955, 0.496], ["O", 0.9368, 0.8157, 0.8666], ["O", 0.8455, 0.1018, 0.7073], ["O", 0.446, 0.7253, 0.5977], ["O", 0.1054, 0.136, 0.8656], ["O", 0.448, 0.7501, 0.8747], ["O", 0.5831, 0.1073, 0.7065], ["Lu", 0.1559, 0.102, 0.4232], ["Lu", 0.0856, 0.3474, 0.5278], ["Lu", 0.7566, 0.2006, 0.755], ["O", 0.5535, 0.5674, 0.6151], ["O", 0.1954, 0.3115, 0.6079], ["O", 0.7788, 0.7789, 0.6914], ["Lu", 0.7966, 0.8151, 0.3955], ["O", 0.6367, 0.6448, 0.7915], ["Lu", 0.5823, 0.7935, 0.5192], ["O", 0.182, 0.7571, 0.2774], ["O", 0.0996, 0.6334, 0.3803], ["O", 0.35, 0.9727, 0.5632], ["Lu", 0.5679, 0.5731, 0.2731], ["O", 0.9692, 0.8571, 0.5292], ["H", 0.5125, 0.7794, 0.2316], ["H", 0.8298, 0.5937, 0.2623], ["H", 0.0399, 0.9533, 0.3353], ["H", 0.0519, 0.3366, 0.2451], ["H", 0.9559, 0.315, 0.8484], ["H", 0.4212, 0.2102, 0.8761], ["H", 0.0834, 0.1598, 0.9016], ["H", 0.4604, 0.7054, 0.9069]]}, "structure_after_r2scan": {"lattice_angstrom": [[11.46, 0.0, 0.0], [-5.73, 9.924, 0.0], [0.0, 0.0, 23.501]], "sites_fractional": [["Mo", 0.1083, 0.6068, 0.0746], ["Se", 0.7686, 0.2721, 0.0034], ["Se", 0.7703, 0.2721, 0.1459], ["Mo", 0.2709, 0.9377, 0.0754], ["Se", 0.9397, 0.6064, 0.007], ["Se", 0.9396, 0.6054, 0.1457], ["Mo", 0.1042, 0.1062, 0.0762], ["Se", 0.7715, 0.7722, 0.0043], ["Se", 0.7698, 0.7707, 0.1466], ["Mo", 0.2691, 0.4356, 0.0735], ["Se", 0.9368, 0.1043, 0.0047], ["Se", 0.9367, 0.107, 0.146], ["Mo", 0.4391, 0.7721, 0.0751], ["Se", 0.1035, 0.4382, 0.0027], ["Se", 0.1038, 0.4383, 0.1432], ["Mo", 0.4358, 0.2707, 0.0755], ["Se", 0.105, 0.9414, 0.0058], ["Se", 0.1052, 0.9395, 0.1469], ["Mo", 0.6054, 0.604, 0.0745], ["Se", 0.2701, 0.2694, 0.0038], ["Se", 0.2702, 0.2726, 0.1465], ["Mo", 0.7704, 0.9379, 0.0757], ["Se", 0.4387, 0.6047, 0.0038], ["Se", 0.4349, 0.5997, 0.1438], ["Mo", 0.6037, 0.1059, 0.075], ["Se", 0.2746, 0.7733, 0.0042], ["Se", 0.2731, 0.7719, 0.146], ["Mo", 0.7694, 0.4376, 0.0751], ["Se", 0.4357, 0.1041, 0.0041], ["Se", 0.4368, 0.1044, 0.1463], ["Mo", 0.9381, 0.774, 0.076], ["Se", 0.6026, 0.436, 0.0041], ["Se", 0.6026, 0.4369, 0.146], ["Mo", 0.9355, 0.2723, 0.074], ["Se", 0.6057, 0.9396, 0.0047], ["Se", 0.6045, 0.9402, 0.1459], ["O", 0.0699, 0.5951, 0.8648], ["Zr", 0.4055, 0.2428, 0.342], ["O", 0.1383, 0.5274, 0.4789], ["O", 0.3209, 0.1274, 0.4862], ["O", 0.4636, 0.6743, 0.4335], ["Lu", 0.7302, 0.947, 0.655], ["Zr", 0.1257, 0.5742, 0.301], ["Lu", 0.9706, 0.432, 0.4171], ["O", 0.5416, 0.4093, 0.5002], ["Zr", 0.5929, 0.6274, 0.7107], ["O", 0.0301, 0.8922, 0.365], ["Lu", 0.6785, 0.4917, 0.8175], ["O", 0.5489, 0.2341, 0.2922], ["O", 0.5964, 0.3878, 0.3853], ["O", 0.8384, 0.5701, 0.6188], ["Lu", 0.166, 0.9989, 0.8531], ["O", 0.9413, 0.0153, 0.4388], ["O", 0.5829, 0.0414, 0.7817], ["Lu", 0.8669, 0.8131, 0.7858], ["O", 0.9044, 0.2682, 0.4879], ["O", 0.1655, 0.843, 0.9045], ["O", 0.8651, 0.518, 0.4631], ["O", 0.6194, 0.1317, 0.4816], ["Lu", 0.0134, 0.7106, 0.4951], ["O", 0.9086, 0.1227, 0.5928], ["O", 0.0878, 0.9559, 0.6495], ["O", 0.6257, 0.4744, 0.7244], ["O", 0.3327, 0.3294, 0.413], ["Zr", 0.3691, 0.5249, 0.6122], ["O", 0.7708, 0.853, 0.5826], ["O", 0.7436, 0.5363, 0.2748], ["O", 0.9394, 0.4049, 0.703], ["O", 0.3452, 0.1033, 0.7055], ["O", 0.5678, 0.8127, 0.7166], ["Zr", 0.3092, 0.7874, 0.579], ["Lu", 0.1808, 0.8949, 0.716], ["O", 0.5334, 0.7368, 0.2608], ["O", 0.2163, 0.5882, 0.6319], ["O", 0.0704, 0.972, 0.7707], ["Lu", 0.2212, 0.1661, 0.6617], ["Lu", 0.3506, 0.7112, 0.7032], ["Lu", 0.0004, 0.1409, 0.7873], ["O", 0.4085, 0.2512, 0.6068], ["Lu", 0.2717, 0.7726, 0.8556], ["O", 0.1296, 0.2334, 0.7196], ["O", 0.3898, 0.5458, 0.7011], ["O", 0.4006, 0.8051, 0.501], ["O", 0.8179, 0.9637, 0.8091], ["O", 0.9239, 0.4555, 0.3096], ["Zr", 0.7193, 0.365, 0.3269], ["O", 0.3419, 0.4687, 0.5276], ["O", 0.1273, 0.1826, 0.5107], ["O", 0.9495, 0.3134, 0.8082], ["O", 0.0601, 0.6814, 0.7011], ["O", 0.6492, 0.2968, 0.8067], ["O", 0.021, 0.2827, 0.3847], ["O", 0.4084, 0.4011, 0.2968], ["Zr", 0.4734, 0.1377, 0.7735], ["O", 0.2423, 0.6692, 0.7773], ["Lu", 0.0093, 0.274, 0.6609], ["Lu", 0.5305, 0.5273, 0.4292], ["O", 0.6315, 0.0359, 0.6115], ["O", 0.3628, 0.1937, 0.8307], ["O", 0.7619, 0.2783, 0.3916], ["O", 0.6706, 0.2864, 0.5719], ["Zr", 0.2846, 0.6783, 0.4336], ["Lu", 0.4746, 0.09, 0.6294], ["O", 0.2979, 0.9418, 0.8005], ["O", 0.1325, 0.4037, 0.2642], ["Lu", 0.632, 0.4082, 0.6368], ["O", 0.3342, 0.064, 0.3839], ["Zr", 0.0016, 0.5479, 0.6328], ["Zr", 0.9236, 0.0043, 0.5269], ["Lu", 0.2078, 0.8565, 0.3563], ["O", 0.1946, 0.8212, 0.4518], ["Lu", 0.8172, 0.12, 0.418], ["Lu", 0.4031, 0.9978, 0.4672], ["O", 0.3922, 0.8545, 0.3823], ["O", 0.8891, 0.6238, 0.8004], ["O", 0.7141, 0.9346, 0.3706], ["O", 0.6287, 0.6589, 0.3504], ["Lu", 0.9031, 0.7853, 0.6191], ["Lu", 0.5189, 0.7805, 0.3503], ["O", 0.2844, 0.5763, 0.3493], ["O", 0.1935, 0.1575, 0.3335], ["O", 0.1008, 0.7005, 0.5719], ["O", 0.7602, 0.547, 0.9012], ["Lu", 0.028, 0.5471, 0.775], ["Zr", 0.7549, 0.1723, 0.5516], ["Zr", 0.9527, 0.6753, 0.8884], ["O", 0.7053, 0.717, 0.4655], ["O", 0.3425, 0.8758, 0.662], ["Lu", 0.6145, 0.8775, 0.8024], ["O", 0.9638, 0.3757, 0.591], ["Lu", 0.208, 0.3528, 0.3417], ["Zr", 0.3535, 0.2871, 0.5281], ["Lu", 0.6732, 0.3427, 0.4722], ["O", 0.7423, 0.9959, 0.501], ["O", 0.9517, 0.8429, 0.8693], ["O", 0.848, 0.1179, 0.712], ["O", 0.4609, 0.7304, 0.5965], ["O", 0.1083, 0.1573, 0.8673], ["O", 0.4707, 0.797, 0.8736], ["O", 0.6063, 0.2251, 0.6964], ["Lu", 0.1639, 0.1045, 0.4259], ["Lu", 0.1017, 0.3566, 0.53], ["Lu", 0.7621, 0.2325, 0.7488], ["O", 0.5593, 0.5505, 0.6246], ["O", 0.1984, 0.3258, 0.6128], ["O", 0.7906, 0.7889, 0.694], ["Lu", 0.8112, 0.8263, 0.3941], ["O", 0.6432, 0.6701, 0.7968], ["Lu", 0.5908, 0.7885, 0.5159], ["O", 0.1858, 0.7552, 0.276], ["O", 0.1072, 0.6349, 0.3804], ["O", 0.3623, 0.9741, 0.5587], ["Lu", 0.5749, 0.5716, 0.2707], ["O", 0.9775, 0.8598, 0.5304], ["H", 0.4943, 0.7615, 0.2303], ["H", 0.838, 0.5925, 0.2666], ["H", 0.0621, 0.9732, 0.3407], ["H", 0.0452, 0.3338, 0.2518], ["H", 0.9493, 0.3314, 0.8483], ["H", 0.3518, 0.2717, 0.8342], ["H", 0.0503, 0.1406, 0.8996], ["H", 0.4882, 0.7526, 0.9044]]}, "definitions": "The barrier for holes is the channel's valence edge less the insulator's, and that for electrons is the insulator's conduction edge less the channel's. By our own rule, the glass's valence edge passes over one filled level for every 20 anions, which in oxides usually puts it 0.2 to 0.7 eV under the highest, and with nitrogen can put it further. Its conduction edge passes over up to as many empty levels that are spread over fewer than ten atoms.", "run_times": ["r²SCAN and HSE06 on the channel in our DFT code, 2 runs (3 to 12 atoms): 10 to 58 s each on 16 vCPUs (AMD EPYC).", "melt, quench and vibrations of the glass with PET-MAD, 6 runs (98 atoms): 1,719 to 1,880 s each on 4 vCPUs (AMD EPYC).", "r²SCAN relaxation of the glass in our DFT code, 6 runs (98 atoms): 248 to 1,108 s each on 16 vCPUs (AMD EPYC, Intel Xeon).", "levels of the glass in our DFT code, once with HSE06 and twice with dielectric-dependent PBE0, 6 runs (98 atoms): 368 to 1,515 s each on 16 vCPUs (AMD EPYC, Intel Xeon).", "melt and quench of the film with PET-MAD, 16 runs (126 atoms): 690 to 2,438 s each on 4 vCPUs (AMD EPYC, Intel Xeon).", "relaxation of the sheet on the film with PET-MAD and D3, 16 runs (162 atoms): 338 to 727 s each on 4 vCPUs (AMD EPYC).", "r²SCAN+rVV10 relaxation of the stack in our DFT code, 16 runs (162 atoms): 112 to 568 s each on 16 vCPUs (AMD EPYC, Intel Xeon)."]}